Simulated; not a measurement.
{"formula": "Hf3ZrN2", "space_group": "C2/m", "property": "Bader charges", "method": {"name": "r²SCAN, with Bader's analysis of the density", "program": "our DFT code", "known_error": "In our tests on over 100 crystals, our DFT code's and VASP's mean charges of an element differed by 0.01 e in the median, and by about 0.3 e at most, in perchlorates, where our DFT code's match a calculation with all the electrons."}, "notes": ["Sites are numbered by element in the order of the structure's list, and are given only where an element's atoms differ by 0.05 e or more.", "A Bader charge is not an oxidation state: in a salt it's usually smaller, and in an alloy it also counts how the atoms share the space.", "Our own script averages the atoms' charges, and gives any maximum of the density on a bond between two like atoms of a non-metal or metalloid to those atoms.", "Electrons between the atoms, as in an electride, count as an atom's unless the density has a maximum there.", "The values leave out spin–orbit coupling."], "structure": {"cell": {"a": 11.806, "b": 3.243, "c": 11.224, "beta": 118.53}, "sites": [["Hf", "4i", 0.1273, 0, 0.4808], ["Hf", "4i", 0.1282, 0, 0.9802], ["Hf", "4i", 0.3719, 0, 0.2697], ["Zr", "4i", 0.3751, 0, 0.772], ["N", "4i", 0.2492, 0, 0.8762], ["N", "4i", 0.2527, 0, 0.3787]], "relaxed_in": "r²SCAN", "starting_structure": "a calculated one from the Alexandria database"}, "values": {"mean_charges_e": {"Hf": 1.01, "Zr": 1.23, "N": -1.97}, "charges_of_unlike_sites_e": {"Hf1": 1.1, "Hf2": 0.96, "Hf3": 0.96}, "mean_basin_volumes_Å3": {"Hf": 17.5, "Zr": 15.9, "N": 12.1}, "electrons_outside_the_atoms_per_formula_unit": 0.33}, "ground_state": {"method": "r²SCAN", "program": "our DFT code", "energy_above_hull_meV_per_atom": 9, "magnetic_order": "none"}, "notes_on_the_results": {"notes": ["The density has maxima away from the nuclei, whose 0.33 electrons per formula unit belong to no atom."]}, "run_times": {"this_property": ["Our DFT code, r²SCAN single point with Bader charges (12 atoms, 525 k-points): 23 s on 16 vCPUs (AMD EPYC)."]}}